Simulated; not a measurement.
{"formula": "YCuP2", "space_group": "Fmm2", "property": "relaxed structure and formation energy", "method": {"name": "r²SCAN", "program": "dft", "known_error": "On compounds other than oxides and halides in our tests, it missed measured formation enthalpies by 0.06 eV per atom and volumes by 1.6% on average. Its competing phases and elements may have used any of our builds. Put on one zero, their energies agreed within 0.13 meV per atom in nine of ten, but about one magnetic run in fifty ended in another state."}, "notes": ["A learned potential took the relaxation's first steps, and DFT finished it. No distortion of lower symmetry was looked for, except any that an order of spins or orbitals brings, so the crystal may be unstable against one.", "The hull is built from a list of measured and predicted phases of these elements, in the same method. Most of those were relaxed by a learned potential and then loosely by DFT, which in a few left the potential's cell as it was.", "In our tests the cohesive energies of 22 transition metals missed by 0.4 eV per atom on average, and a compound carries its elements' errors in proportion.", "The states at the Fermi level are averaged over about 0.1 eV.", "A label such as P1 counts that element's sites, in the structure's order.", "The formation energy is relative to hcp Y (ferromagnetic in r²SCAN, unlike the real metal; the moments lower that metal by about 40 meV per Y atom), fcc Cu and black P (measured enthalpies usually start from red P or else from white P, which lies higher)."], "structure": {"cell": {"a": 5.263, "b": 19.558, "c": 5.29}, "sites": [["Y", "8c", 0, 0.1171, 0], ["Cu", "8b", 0.25, 0.25, 0.2493], ["P", "8c", 0, 0.1737, 0.4998], ["P", "8d", 0.2137, 0, 0.2779]], "relaxed_in": "r²SCAN", "before_relaxation": {"source": "a calculated one from the Alexandria database", "space_group": "Fmm2", "cell": {"a": 5.282, "b": 19.554, "c": 5.309}, "sites": [["Y", "8c", 0, 0.1166, 0], ["Cu", "8b", 0.25, 0.25, 0.2489], ["P", "8c", 0, 0.1726, 0.4996], ["P", "8d", 0.2153, 0, 0.2795]]}}, "values": {"formation_energy_eV_per_atom": -0.987, "energy_above_hull_meV_per_atom": 28, "cohesive_energy_eV_per_atom": 4.68, "band_gap_eV": 0.0, "states_at_fermi_level_per_eV_per_atom": 0.16, "unenhanced_sommerfeld_coefficient_mJ_per_K2_per_mol_of_atoms": 0.39, "density_g_per_cm3": 5.23, "volume_Å3_per_atom": 17.01, "magnetic_order": "none", "dimensions_of_bonding": 3, "is_polar": true, "nearest_neighbours_Å": {"P–P": 2.25, "Cu–P": 2.39, "Y–P": 2.85}, "neighbours": {"Y": "8 P at 2.85 to 2.98 Å and 4 Cu at 3.20 Å", "Cu": "4 P at 2.39 Å, 4 Cu (2 at 2.63 and 2 at 2.65 Å) and 4 Y at 3.20 Å [CuP₄ tetrahedron, angles 103 to 113°]", "P1": "4 Cu at 2.39 Å and 4 Y (2 at 2.85 and 2 at 2.87 Å)", "P2": "3 P (1 at 2.25 and 2 at 2.67 Å) and 4 Y (2 at 2.94 and 2 at 2.98 Å)"}, "shortest_distances_of_other_pairs_Å": {"Y–Y": 3.73}, "lowest_mixture_of_other_formulas": [{"formula": "YCu2P2", "space_group": "P-3m1", "share_of_atoms": 0.417, "formation_energy_eV_per_atom": -0.837, "structure_is_from": "Alexandria"}, {"formula": "YP", "space_group": "Fm-3m", "share_of_atoms": 0.333, "formation_energy_eV_per_atom": -1.872, "structure_is_from": "the Materials Project"}, {"formula": "CuP2", "space_group": "P2_1/c", "share_of_atoms": 0.25, "formation_energy_eV_per_atom": -0.169, "structure_is_from": "the Materials Project"}], "energy_above_that_mixture_meV_per_atom": 28}, "measured": ["Measured on YCuP2 (Cmme): volume 17.13 Å³/atom (diffraction)."], "notes_on_the_results": {"notes": ["Through its 8 P, Y shares faces with 5 Y, edges with 4 Cu, and corners with 8 Y and 8 Cu. Through its 4 P, Cu shares edges with 4 Y and 4 Cu, and corners with 8 Y and 4 Cu (Cu–P–Cu 103°).", "Another structure of this formula, one built by analogy in space group Pnma, lies 16 meV per atom below the crystal. That structure has a formation energy of −1.004 eV per atom and 17.0 Å³ per atom, and is listed with 16 atoms in its primitive cell. On its own mesh of k-points, that structure's gap is zero in r²SCAN.", "Another structure of this formula, one from the Materials Project in space group P4/nmm, lies 1 meV per atom above the crystal, which counts as a tie, and has nearly the same volume.", "No lower state came from starting with parallel spins.", "Its electrons could fill whole bands, but these overlap the next by at least 0.83 eV."]}, "run_times": {"relaxation_and_ground_state": ["The learned potential PET-MAD, first guess at the structure, which DFT may not use (8 atoms): 14 s on 4 vCPUs (AMD EPYC).", "r²SCAN single point, 5 runs (8 atoms): from 12 s (256 k-points, light settings) to 23 s (256 k-points, spin-polarised, light settings) on 4 vCPUs, summing to 90 s.", "r²SCAN relaxation (8 atoms, 297 k-points, 6 steps): 10 s on 16 vCPUs (AMD EPYC).", "r²SCAN single point with band energies (8 atoms, 324 k-points, bands at 282 k-points): 15 s on 16 vCPUs (AMD EPYC).", "Together these used 14 vCPU-minutes."]}}